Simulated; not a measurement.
{"formula": "Sr2PdSn", "space_group": "Amm2", "property": "Bader charges", "method": {"name": "r²SCAN, with Bader's analysis of the density", "program": "our DFT code", "known_error": "In our tests on over 100 crystals, our DFT code's and VASP's mean charges of an element differed by 0.01 e in the median, and by about 0.3 e at most, in perchlorates, where our DFT code's match a calculation with all the electrons."}, "notes": ["A Bader charge is not an oxidation state: in a salt it's usually smaller, and in an alloy it also counts how the atoms share the space.", "Our own script averages the atoms' charges, and gives any maximum of the density on a bond between two like atoms of a non-metal or metalloid to those atoms.", "Electrons between the atoms, as in an electride, count as an atom's unless the density has a maximum there.", "The values leave out spin–orbit coupling."], "values": {"mean_charges_e": {"Sr": 1.32, "Pd": -1.41, "Sn": -1.23}, "mean_basin_volumes_Å3": {"Sr": 23.1, "Pd": 38.6, "Sn": 43.9}}, "structure": {"cell": {"a": 4.709, "b": 4.943, "c": 11.067}, "sites": [["Sr", "2a", 0, 0, 0], ["Sr", "2b", 0.5, 0, 0.2869], ["Pd", "2a", 0, 0, 0.7039], ["Sn", "2b", 0.5, 0, 0.5904]], "relaxed_in": "r²SCAN", "starting_structure": "a calculated one from the Alexandria database"}, "ground_state": {"method": "r²SCAN", "program": "our DFT code", "energy_above_hull_meV_per_atom": 106, "magnetic_order": "none"}, "run_times": {"this_property": ["Our DFT code, r²SCAN single point with Bader charges (4 atoms, 1,760 k-points): 57 s on 4 vCPUs (AMD EPYC)."]}}